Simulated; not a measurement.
{"subject": "A step of wet etching: the Si–O bond of Si(CH₂CH₂CF₃)(OH)₂–OSiH₃, attacked in water by HF₂⁻, with 3 further water molecules", "context": "The cluster is a free molecule that stands for one site of a low-k film or a silane's monolayer, with no lattice to hold it. The etchant is met in buffered and dilute HF. Clusters and etchants are crossed systematically, so this needn't be a workable etch, and one step's rate isn't a film's etch rate.", "cluster_smiles": "O[Si:1](O)(CCC(F)(F)F)[O:2][SiH3]", "etchant_smiles": "[F-:3].F", "numbered_atoms": "1 is the centre, 2 leaves it, and 3 or an atom like it attacks. Protons on N, O, S and halogens are free to move, so the names are of the starting forms.", "total_charge": -1, "method": {"search": "A learned potential (OrbMol-v2), with a correction for the solvent that we fitted to DFT, searched at random for the complexes, intermediates and saddles, with protons passing directly or by way of the other molecules. It kept only paths on which the named etchant breaks the named bond, though a water may bind the centre too, and which leave the cluster's other bonds whole. So an attack by another of the molecules, on another bond or on a capping group may be faster. Most of that search ran on a quicker network that we taught to copy the potential, which then refined the lowest. All structures are closed shells, so no path by way of radicals, or of the solid's own electrons and holes, was searched.", "structures_and_vibrations": "B3LYP-D4 in PySCF, in a C-PCM continuum of water with SMD's radii (but at least 2 Å for metals), then converged the lowest candidates, followed each saddle downhill to both its ends by relaxations in short steps, and gave the vibrations, by differences of its forces. Its basis is def2-SVP on H to F, and def2-TZVP on heavier atoms without the main groups' f functions, with diffuse functions on N, chalcogens and halogens. Every structure, vibration and energy here is from DFT or beyond. ", "energies": "Final energies are single points by PySCF, in the def2-TZVPD basis with density fitting, in SMD's continuum of water at 25 °C, with SMD18's radii for Br and I and at least 2 Å for each metal. Elements past Kr have def2's scalar-relativistic core potentials, and there is no other relativity, no spin–orbit coupling and no counterpoise correction. The second continuum is C-PCM, with 1.2 times the van der Waals radii (1.32 Å for H, and at least 2.4 Å for metals) and no surface tensions. The values in a vacuum are on the same structures. There most ions with two or more negative charges don't bind their last electrons, which only the basis holds in. CCSD(T) is a composite estimate of its basis limit in a vacuum, with ωB97M-V's solvation energy added: Hartree–Fock in quadruple zeta, MP2's correlation extrapolated from triple and quadruple zeta (both by PySCF), and Psi4's DLPNO-CCSD(T) less its local MP2 in triple zeta, with its normal cut-offs, but for a tight one on pairs and looser ones on triples. The bases are jun-cc-pV(n+d)Z for H, B to F and Al to Cl, cc-pwCVnZ for the d block, and aug-cc-pwCVnZ less its highest diffuse shell for the heavier p block, with core potentials from Cu on. The d block's outer cores and the heavier p block's d shells are correlated, and other cores are frozen. On 14 small reactions of ours, the local approximation was 0.014 eV (0.6% of their mean size) from canonical CCSD(T) on average, and at most 0.04 eV (3%), and bound every complex a little too weakly.", "charges_and_bond_orders": "Charges, Wiberg's bond orders (both in intrinsic atomic orbitals) and frontier levels are ωB97M-V's in SMD. Atoms are numbered by their lines in that point's own structure, and angles are in degrees.", "free_energies": "A free energy adds to each method's energy the zero-point and thermal terms of a rigid rotor and harmonic oscillator, with Grimme's free-rotor entropy for soft modes, at 1 mol/L. Each state is the lowest arrangement that was found for it, with no symmetry number or entropy of conformers, so values are for one bond. Changes of conformer and of hydrogen bonds, the moves of protons away from an intermediate's centre or within the reactants' and products' complexes, and a metal's uptake of water are all taken to be fast.", "barriers_and_rates": "The barrier is the largest rise in free energy along the path, from the separate reactants, their complex, or any intermediate that is reached before that rise's top. B3LYP-D4, with estimated thermal terms, judges which minima off the path are so reached. But where such a minimum seemed deep enough to raise the barrier, and its way in lay within about 30 kJ/mol of that top, ωB97M-V at 25 °C settles it for all methods. Every method's barrier is along the path that is lowest by ωB97M-V, which needn't be its own lowest. Rates are Eyring's, with no tunnelling or recrossing. The continuum is that of pure water at 25 °C at every temperature, which is a rough stand-in for a hot or concentrated bath, and its own entropy is counted in the energy. Bringing molecules together costs a gas's entropy here, so a barrier from the separate reactants probably grows too fast with temperature, by roughly 15 kJ/mol in 100 K, and these rates give no reliable activation energy."}, "known_errors": "These calculations missed their check against measurements, in every method. On 31 measured rates of molecules in water, ωB97M-V's barriers are 13 kJ/mol (17%) off on average, which is over a hundredfold in rate. It orders 49 of 53 clearly different pairs of molecules' rates rightly, but its differences are about as far off as the measured ones are large. Against 19 etch rates of Si, Ge and their compounds, each taken as one site's barrier, it's 27 kJ/mol (30%) off, and orders only 16 of 21 clear pairs rightly, so it doesn't predict selectivities. Its 22 activation energies are 30 kJ/mol (51%) too low on average. No molecule tested an oxidation, fluoride's attack on Si, or any bond of Si or Ge but Si–O, and nothing tested HfO₂, ZrO₂, a low-k film or any III–V compound but AlN. For Si–O bonds, ωB97M-V's barriers are 13 kJ/mol (19%) too high on average for four methylsiloxanes with H₃O⁺ and OH⁻, but 30 (30%) too low against six etch rates of silica. In our own tests, three new searches in place of the one, with an earlier and less thorough way of following them up, moved 102 barriers by 4 kJ/mol (6%) on average, 13 of them by over 10, and by at most 26. Converging and vibrating the structures again in a triple-zeta basis on every atom moved 21 smaller cases' barriers by 1.2 kJ/mol (1.4%) on average, and by at most 4. The forces leave out the grid's response. Adding it, on a finer grid, moved 34 structures' free energies by 0.3 kJ/mol on average (0.4% of a typical barrier), and by at most 3.", "separate_reactants": {"about": "The zero of every level is the cluster alone at 1 mol/L, and the etchant together with its waters at 1 mol/L, each in the continuum. The etchant's waters are arranged as in a further search, for forms with fewer hydrogen bonds, whose softer vibrations lower the free energy. ", "cluster": {"centre": "Si2", "centre's_charge": 1.87, "centre's_neighbours": [{"atoms": "Si2–O10", "group": "O(Si), which leaves", "length_ang": 1.628, "bond_order": 0.73, "charge": -1.02, "hydrogen_bonds_accepted": 0}, {"atoms": "Si2–O1", "group": "OH", "length_ang": 1.647, "bond_order": 0.75, "charge": -0.91, "hydrogen_bonds_accepted": 0, "angle_from_the_leaving_atom": 105}, {"atoms": "Si2–O3", "group": "OH", "length_ang": 1.644, "bond_order": 0.76, "charge": -0.91, "hydrogen_bonds_accepted": 0, "angle_from_the_leaving_atom": 109}, {"atoms": "Si2–C4", "group": "CH₂(C)", "length_ang": 1.853, "bond_order": 0.76, "charge": -0.75, "angle_from_the_leaving_atom": 112}], "highest_filled_eV": -10.877, "lowest_empty_eV": 0.72, "imaginary_modes_counted_as_real_per_cm": ["7i"]}, "etchant_with_its_waters": {"molecules": "HF₂⁻ + 3 H₂O", "highest_filled_eV": -11.33, "imaginary_modes_counted_as_real_per_cm": ["52i"]}}, "mechanism": "associative: the centre takes a new group, and the bond breaks afterwards", "lowest_path_found": [{"point": "the reactants' complex", "molecules": "Si₂C₃H₉O₃F₃ + 2 F⁻ + H₃O⁺ + 2 H₂O", "free_energy_at_25_C_kJ_per_mol": {"PBE0-D3(BJ)": 23.2, "r²SCAN-D4": 14.8, "LC-ωPBE-D3(BJ)": 34.3}, "energy_without_thermal_terms_by_ωB97M-V_kJ_per_mol": -51.4, "centre": "Si2", "centre's_charge": 1.85, "centre's_neighbours": [{"atoms": "Si2–O10", "group": "O(Si), which leaves", "length_ang": 1.64, "bond_order": 0.72, "charge": -1.02, "hydrogen_bonds_accepted": 0}, {"atoms": "Si2–O1", "group": "OH", "length_ang": 1.641, "bond_order": 0.76, "charge": -0.95, "hydrogen_bonds_accepted": 0, "angle_from_the_leaving_atom": 106}, {"atoms": "Si2–O3", "group": "OH", "length_ang": 1.634, "bond_order": 0.78, "charge": -0.95, "hydrogen_bonds_accepted": 0, "angle_from_the_leaving_atom": 106}, {"atoms": "Si2–C4", "group": "CH₂(C)", "length_ang": 1.862, "bond_order": 0.73, "charge": -0.75, "angle_from_the_leaving_atom": 111}]}, {"point": "saddle 1", "what": "Between the two ends of its descents, Si2–F13 forms.", "unstable_mode_per_cm": "102i", "that_mode_mostly_changes": ["Si2–F13"], "free_energy_at_25_C_kJ_per_mol": {"ωB97M-V": 61.9, "PBE0-D3(BJ)": 69.0, "r²SCAN-D4": 61.0, "LC-ωPBE-D3(BJ)": 71.2, "ωB97M-V in C-PCM": 61.4}, "energy_without_thermal_terms_by_ωB97M-V_kJ_per_mol": -22.3, "centre": "Si2", "centre's_charge": 1.81, "centre's_neighbours": [{"atoms": "Si2–O10", "group": "O(Si), which leaves", "length_ang": 1.708, "bond_order": 0.6, "charge": -1.02, "hydrogen_bonds_accepted": 1}, {"atoms": "Si2–O1", "group": "OH", "length_ang": 1.675, "bond_order": 0.7, "charge": -0.87, "hydrogen_bonds_accepted": 1, "angle_from_the_leaving_atom": 95}, {"atoms": "Si2–O3", "group": "OH", "length_ang": 1.661, "bond_order": 0.74, "charge": -0.9, "hydrogen_bonds_accepted": 0, "angle_from_the_leaving_atom": 96}, {"atoms": "Si2–C4", "group": "CH₂(C)", "length_ang": 1.87, "bond_order": 0.75, "charge": -0.73, "angle_from_the_leaving_atom": 99}, {"atoms": "Si2–F13", "group": "F", "length_ang": 2.114, "bond_order": 0.25, "charge": -0.64, "hydrogen_bonds_accepted": 1, "angle_from_the_leaving_atom": 175}]}, {"point": "intermediate 1", "what": "an adduct", "molecules": "Si₂C₃H₉O₃F₄⁻ + HF + 3 H₂O", "free_energy_at_25_C_kJ_per_mol": {"ωB97M-V": 55.1, "PBE0-D3(BJ)": 58.9, "r²SCAN-D4": 48.7, "LC-ωPBE-D3(BJ)": 64.3, "ωB97M-V in C-PCM": 49.1}, "energy_without_thermal_terms_by_ωB97M-V_kJ_per_mol": -37.5, "centre": "Si2", "centre's_charge": 1.82, "centre's_neighbours": [{"atoms": "Si2–O10", "group": "O(Si), which leaves", "length_ang": 1.798, "bond_order": 0.49, "charge": -1.02, "hydrogen_bonds_accepted": 1}, {"atoms": "Si2–O1", "group": "OH", "length_ang": 1.704, "bond_order": 0.66, "charge": -0.87, "hydrogen_bonds_accepted": 1, "angle_from_the_leaving_atom": 90}, {"atoms": "Si2–O3", "group": "OH", "length_ang": 1.69, "bond_order": 0.7, "charge": -0.91, "hydrogen_bonds_accepted": 0, "angle_from_the_leaving_atom": 89}, {"atoms": "Si2–C4", "group": "CH₂(C)", "length_ang": 1.89, "bond_order": 0.71, "charge": -0.73, "angle_from_the_leaving_atom": 91}, {"atoms": "Si2–F13", "group": "F", "length_ang": 1.747, "bond_order": 0.47, "charge": -0.67, "hydrogen_bonds_accepted": 0, "angle_from_the_leaving_atom": 175}]}, {"point": "saddle 2", "what": "Between the two ends of its descents, Si2–O10 breaks and H31 moves from F12 to O10.", "unstable_mode_per_cm": "97i", "that_mode_mostly_changes": ["O10–H31", "F12–H31"], "free_energy_at_25_C_kJ_per_mol": {"ωB97M-V": 58.3, "PBE0-D3(BJ)": 62.3, "r²SCAN-D4": 50.4, "LC-ωPBE-D3(BJ)": 66.3, "ωB97M-V in C-PCM": 53.0}, "energy_without_thermal_terms_by_ωB97M-V_kJ_per_mol": -31.1, "centre": "Si2", "centre's_charge": 1.82, "centre's_neighbours": [{"atoms": "Si2–O10", "group": "OH(Si), which leaves", "length_ang": 1.92, "bond_order": 0.39, "charge": -0.93, "hydrogen_bonds_accepted": 0}, {"atoms": "Si2–O1", "group": "OH", "length_ang": 1.679, "bond_order": 0.71, "charge": -0.88, "hydrogen_bonds_accepted": 1, "angle_from_the_leaving_atom": 89}, {"atoms": "Si2–O3", "group": "OH", "length_ang": 1.688, "bond_order": 0.69, "charge": -0.87, "hydrogen_bonds_accepted": 1, "angle_from_the_leaving_atom": 84}, {"atoms": "Si2–C4", "group": "CH₂(C)", "length_ang": 1.881, "bond_order": 0.74, "charge": -0.72, "angle_from_the_leaving_atom": 91}, {"atoms": "Si2–F13", "group": "F", "length_ang": 1.714, "bond_order": 0.5, "charge": -0.65, "hydrogen_bonds_accepted": 0, "angle_from_the_leaving_atom": 174}], "other_changing_bonds": [{"atoms": "O10–H31", "length_ang": 1.197, "bond_order": 0.42}, {"atoms": "F12–H31", "length_ang": 1.143, "bond_order": 0.4}], "other_imaginary_modes_counted_as_real_per_cm": ["21i"]}, {"point": "the products' complex", "molecules": "SiC₃H₆O₂F₄ + SiH₄O + F⁻ + 3 H₂O", "free_energy_at_25_C_kJ_per_mol": {"ωB97M-V": 24.2, "PBE0-D3(BJ)": 18.1, "r²SCAN-D4": 11.8, "LC-ωPBE-D3(BJ)": 29.9, "ωB97M-V in C-PCM": 23.8}, "energy_without_thermal_terms_by_ωB97M-V_kJ_per_mol": -60.3, "centre": "Si2", "centre's_charge": 1.9, "centre's_neighbours": [{"atoms": "Si2–O10", "group": "OH(Si), which leaves", "length_ang": 3.611, "bond_order": 0, "charge": -0.91, "hydrogen_bonds_accepted": 1}, {"atoms": "Si2–O1", "group": "OH", "length_ang": 1.628, "bond_order": 0.79, "charge": -0.94, "hydrogen_bonds_accepted": 0}, {"atoms": "Si2–O3", "group": "OH", "length_ang": 1.628, "bond_order": 0.78, "charge": -0.92, "hydrogen_bonds_accepted": 1}, {"atoms": "Si2–C4", "group": "CH₂(C)", "length_ang": 1.852, "bond_order": 0.75, "charge": -0.76}, {"atoms": "Si2–F12", "group": "F", "length_ang": 1.623, "bond_order": 0.61, "charge": -0.59, "hydrogen_bonds_accepted": 0}]}], "barrier": {"at_25_C_kJ_per_mol": {"ωB97M-V": 61.9, "PBE0-D3(BJ)": 69.0, "r²SCAN-D4": 61.0, "LC-ωPBE-D3(BJ)": 71.2, "ωB97M-V in C-PCM": 61.4}, "range_over_the_methods_kJ_per_mol": 10.2, "that_range_as_percent_of_ωB97M-V's_barrier": 16, "by_ωB97M-V_it_runs": "from the separate reactants to saddle 1", "its_parts_by_ωB97M-V_kJ_per_mol": {"energy_in_a_vacuum": -95.7, "the_continuum": 73.4, "zero_point_energy": 17.1, "thermal_enthalpy": -6.5, "minus_T_times_entropy": 73.6}, "the_same_rise_by_the_structures'_B3LYP-D4_kJ_per_mol": 73.0}, "rates": [{"celsius": 25, "barrier_by_ωB97M-V_kJ_per_mol": 61.9, "log10_of_the_rate_per_second_with_1_mol_per_L_of_etchant": {"ωB97M-V": 1.9, "PBE0-D3(BJ)": 0.7, "r²SCAN-D4": 2.1, "LC-ωPBE-D3(BJ)": 0.3, "ωB97M-V in C-PCM": 2.0}, "log10_of_the_dilute_rate_constant_from_the_separate_reactants_by_ωB97M-V_L_per_mol_s": 1.9}, {"celsius": 80, "barrier_by_ωB97M-V_kJ_per_mol": 74.8, "log10_of_the_rate_per_second_with_1_mol_per_L_of_etchant": {"ωB97M-V": 1.8, "PBE0-D3(BJ)": 0.8, "r²SCAN-D4": 1.9, "LC-ωPBE-D3(BJ)": 0.4, "ωB97M-V in C-PCM": 1.9}}], "net_reaction": {"about": "That bond's reaction with the neutral reagent, between separate molecules in the continuum with no explicit water, each at 1 mol/L but for water, which is pure. Against eight measured equilibria, ωB97M-V's net reactions are 28 kJ/mol (109%) too favourable for the four in which HF replaces a borate's OH, and 6 (47%) off on average for the rest. Against the NBS tables (Wagman et al., J. Phys. Chem. Ref. Data 11, Suppl. 2, 1982), ωB97M-V in SMD hydrates a lone HF 14 kJ/mol (43%) too weakly, and a water 4 kJ/mol (16%) too strongly, which by itself makes the side with HF too high.", "smiles": "F + O[Si](O)(CCC(F)(F)F)O[SiH3] >> O[SiH3] + O[Si](O)(F)CCC(F)(F)F", "free_energy_at_25_C_kJ_per_mol": {"ωB97M-V": -30.4, "PBE0-D3(BJ)": -28.3, "r²SCAN-D4": -33.3, "LC-ωPBE-D3(BJ)": -27.0, "CCSD(T)": -28.4, "ωB97M-V in C-PCM": -27.0}, "energy_without_thermal_terms_by_ωB97M-V_kJ_per_mol": -25.6}, "other_saddles_or_held_points": {"about": "These are the structures' own B3LYP-D4 energies, with no thermal terms, above the reactants' complex. None is on the paths above.", "list": [{"between": ["the products' complex", "an adduct"], "is_a_saddle": true, "energy_kJ_per_mol": 42.0, "changing_bonds_ang": ["Si–O 2.25"]}, {"between": ["the reactants' complex", "an adduct"], "is_a_saddle": true, "energy_kJ_per_mol": 62.2, "changing_bonds_ang": ["O–H 1.38", "Si–F 2.35", "F–H 1.03"]}, {"between": ["intermediate 1", "an adduct"], "is_a_saddle": true, "energy_kJ_per_mol": 72.5, "changing_bonds_ang": ["O–H 1.40", "F–H 1.33", "O–H 1.08", "O–H 1.20", "O–H 1.22", "O–H 1.07"]}]}, "starts_in_the_search": 7957, "series": ["Si(OH)₂R–OSiH₃, in which what changes is the group R on the centre", "Si(CH₂CH₂CF₃)(OH)₂–OSiH₃ with each etchant"], "structures_ang": {"the separate cluster": ["O -0.792 2.038 1.823", "Si 0.212 1.144 0.870", "O 1.757 1.158 1.431", "C -0.317 -0.629 0.783", "C 0.558 -1.507 -0.119", "C 0.096 -2.942 -0.183", "F 0.895 -3.696 -0.977", "F 0.086 -3.548 1.030", "F -1.160 -3.069 -0.678", "O 0.158 1.873 -0.585", "Si -0.651 2.326 -1.943", "H -0.888 1.791 2.756", "H 2.221 2.004 1.524", "H -0.327 -1.026 1.813", "H -1.362 -0.640 0.431", "H 0.568 -1.137 -1.156", "H 1.601 -1.532 0.231", "H -1.427 1.180 -2.474", "H -1.574 3.444 -1.630", "H 0.345 2.767 -2.946"], "the reactants' complex": ["O -1.682 0.645 -1.634", "Si -0.908 1.329 -0.358", "O -1.855 1.480 0.964", "C 0.645 0.382 0.043", "C 1.646 0.322 -1.115", "C 2.838 -0.560 -0.840", "F 3.717 -0.558 -1.871", "F 3.537 -0.188 0.258", "F 2.496 -1.862 -0.642", "O -0.551 2.859 -0.828", "Si -0.442 3.868 -2.122", "F -2.297 -0.658 2.295", "F -2.055 -1.905 -1.478", "O -1.900 -2.580 0.778", "O 0.590 -3.034 1.605", "O 0.104 -0.968 3.335", "H -1.843 -0.340 -1.605", "H -2.055 0.652 1.497", "H 1.111 0.831 0.936", "H 0.331 -0.634 0.330", "H 2.047 1.319 -1.353", "H 1.182 -0.072 -2.032", "H 0.220 5.114 -1.674", "H 0.360 3.241 -3.201", "H -1.794 4.187 -2.644", "H -2.115 -1.779 1.390", "H -0.951 -2.821 0.997", "H -1.964 -2.257 -0.300", "H 1.236 -2.745 0.943", "H 0.543 -2.288 2.258", "H -0.812 -0.793 2.990", "H 0.619 -0.188 3.078"], "saddle 1": ["O -1.812 -0.639 0.096", "Si -0.786 0.148 1.159", "O -1.444 0.996 2.427", "C 0.982 -0.447 1.289", "C 1.370 -1.359 0.119", "C 2.829 -1.735 0.111", "F 3.202 -2.439 1.209", "F 3.152 -2.503 -0.959", "F 3.652 -0.655 0.061", "O -0.548 1.502 0.146", "Si -1.520 2.740 -0.331", "F -3.311 -2.162 3.311", "F -1.245 -1.530 2.360", "O -1.607 -0.425 -2.621", "O 0.997 0.273 -3.378", "O 1.882 1.839 -1.198", "H -2.117 -1.503 0.411", "H -1.714 0.445 3.176", "H 1.626 0.446 1.294", "H 1.136 -0.968 2.243", "H 1.174 -0.883 -0.853", "H 0.806 -2.304 0.139", "H -2.933 2.302 -0.453", "H -1.453 3.865 0.636", "H -1.041 3.217 -1.650", "H -2.434 -1.888 2.902", "H -2.247 0.254 -2.881", "H -1.694 -0.493 -1.639", "H 1.347 0.818 -2.640", "H 0.084 0.041 -3.098", "H 2.587 1.358 -0.740", "H 1.082 1.691 -0.647"], "intermediate 1": ["O 0.564 1.380 1.539", "Si -0.455 1.471 0.177", "O -1.462 2.808 -0.064", "C -0.448 0.044 -1.063", "C 0.729 -0.061 -2.032", "C 0.671 -1.277 -2.918", "F 1.731 -1.348 -3.763", "F 0.674 -2.447 -2.219", "F -0.437 -1.319 -3.699", "O -1.775 0.692 1.117", "Si -3.313 1.142 1.431", "F 4.193 0.442 -0.618", "F 0.842 2.329 -0.618", "O -1.033 -1.755 2.036", "O 1.355 -2.459 0.881", "O 2.754 -0.165 1.228", "H 0.115 0.978 2.298", "H -1.031 3.519 -0.559", "H -0.532 -0.885 -0.482", "H -1.395 0.125 -1.625", "H 0.785 0.806 -2.705", "H 1.688 -0.120 -1.498", "H -4.120 1.335 0.196", "H -3.947 0.049 2.217", "H -3.403 2.385 2.243", "H 3.568 0.186 0.146", "H -1.320 -0.857 1.723", "H -0.953 -1.672 2.998", "H 1.167 -2.551 -0.066", "H 0.485 -2.212 1.287", "H 2.002 0.475 1.339", "H 2.303 -1.037 1.074"], "saddle 2": ["O -1.100 0.786 -1.051", "Si 0.518 0.444 -0.767", "O 1.467 1.463 0.187", "C 1.222 -1.199 -1.352", "C 0.210 -2.349 -1.365", "C 0.804 -3.665 -1.799", "F 1.305 -3.632 -3.060", "F -0.110 -4.667 -1.782", "F 1.824 -4.071 -1.001", "O 0.019 -0.341 0.913", "Si 0.983 -0.544 2.252", "F -2.299 -0.561 1.091", "F 0.942 1.313 -2.181", "O -1.717 3.481 -0.901", "O -0.317 3.242 1.520", "O -2.306 1.692 2.752", "H -1.751 0.412 -0.429", "H 2.017 2.070 -0.331", "H 2.061 -1.456 -0.683", "H 1.647 -1.066 -2.358", "H -0.218 -2.521 -0.367", "H -0.626 -2.147 -2.052", "H 0.339 -1.590 3.085", "H 1.097 0.696 3.053", "H 2.329 -0.999 1.838", "H -2.392 0.901 2.184", "H -1.249 3.964 -1.599", "H -1.518 2.530 -1.073", "H 0.377 2.633 1.192", "H -0.811 3.478 0.702", "H -1.157 -0.516 1.049", "H -1.589 2.219 2.331"], "the products' complex": ["O 2.278 -0.656 -0.184", "Si 1.205 -1.406 0.783", "O 1.068 -0.717 2.252", "C -0.468 -1.624 0.019", "C -0.449 -2.320 -1.347", "C -1.816 -2.444 -1.969", "F -2.672 -3.182 -1.219", "F -2.418 -1.246 -2.161", "F -1.763 -3.042 -3.185", "O 1.340 1.604 -1.208", "Si 0.291 1.706 -2.481", "F 1.848 -2.877 1.019", "F 0.899 2.947 0.836", "O -1.521 0.209 3.013", "O -1.610 2.260 1.129", "O 2.176 1.622 2.637", "H 1.984 0.196 -0.611", "H 1.531 0.161 2.436", "H -0.909 -0.617 -0.068", "H -1.099 -2.179 0.732", "H -0.045 -3.341 -1.277", "H 0.171 -1.770 -2.072", "H 0.570 0.554 -3.368", "H -1.118 1.650 -2.011", "H 0.486 2.971 -3.236", "H 1.174 2.187 -0.383", "H -1.590 0.932 2.348", "H -0.652 -0.196 2.819", "H -0.662 2.540 1.012", "H -1.869 1.900 0.267", "H 1.955 1.989 3.506", "H 1.685 2.188 1.973"]}, "run_times": ["search by a learned potential (OrbMol-v2) plus a model of solvation (32 atoms): 1,022 s on 32 vCPUs (AMD EPYC).", "convergence of saddles, with the descents to their ends, by B3LYP-D4 in C-PCM water, in PySCF, 8 runs (32 atoms): 670 to 2,614 s each on 16 vCPUs (AMD EPYC, Intel Xeon).", "relaxation of the lowest candidates by B3LYP-D4 in C-PCM water, in PySCF, 4 runs (32 atoms): 368 to 1,128 s each on 16 vCPUs (AMD EPYC, Intel Xeon).", "vibrations by B3LYP-D4 in C-PCM water, in PySCF, 5 runs (32 atoms): 965 to 1,335 s each on 32 vCPUs (AMD EPYC, Intel Xeon).", "def2-TZVPD single points in PySCF, in four functionals in SMD water, and in ωB97M-V also in C-PCM and a vacuum, 9 runs (32 atoms): 1,050 to 1,748 s each on 8 vCPUs (AMD EPYC, Intel Xeon).", "search by a learned potential (OrbMol-v2) plus a model of solvation, 3 runs (12 to 20 atoms): 81 to 333 s each on 16 vCPUs (AMD EPYC).", "relaxation of the lowest candidates by B3LYP-D4 in C-PCM water, in PySCF, 2 runs (16 to 20 atoms): 164 to 427 s each on 8 vCPUs (AMD EPYC, Intel Xeon).", "vibrations by B3LYP-D4 in C-PCM water, in PySCF, 2 runs (16 to 20 atoms): 151 to 453 s each on 16 vCPUs (AMD EPYC).", "relaxation of the lowest candidates by B3LYP-D4 in C-PCM water, in PySCF, 3 runs (2 to 12 atoms): 12 to 105 s each on 4 vCPUs (AMD EPYC).", "vibrations by B3LYP-D4 in C-PCM water, in PySCF, 3 runs (2 to 12 atoms): 7 to 189 s each on 4 vCPUs (AMD EPYC).", "search by a learned potential (OrbMol-v2) plus a model of solvation, 2 runs (2 to 6 atoms): 11 to 18 s each on 4 vCPUs (AMD EPYC).", "def2-TZVPD single points in PySCF, in four functionals in SMD water, and in ωB97M-V also in C-PCM and a vacuum, 5 runs (2 to 20 atoms): 11 to 508 s each on 4 vCPUs (AMD EPYC, Intel Xeon)."]}